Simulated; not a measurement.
{"formula": "BiAlTeO6", "space_group": "P312", "property": "refractive index and optical absorption", "method": {"name": "r²SCAN by independent particles, moved to HSE06's gap, without excitons, local fields, phonons or spin–orbit coupling", "program": "dft", "known_error": "In our tests on 54 crystals with direct gaps over 1.2 eV, it missed the refractive index measured below the gap by 3% on average, while Abbe numbers were about a quarter too high, and absorption near the edge was often only half the measured."}, "notes": ["If p, d or f levels of Bi and Te form a band edge, spin–orbit coupling mixes them, which can brighten a weak or forbidden transition, though not one that parity forbids.", "The onsets share the error of HSE06's gap. In our tests on 56 compounds of Tl, Pb or Bi, HSE06 without spin–orbit coupling missed the measured gap by 0.5 eV on average, and was usually too wide.", "Coordinates of k are in the reciprocal axes of the conventional cell.", "The remaining notes are on the crystal's structure and ground state.", "With spin–orbit coupling a gap in r²SCAN is usually too narrow, so it needn't be nearer the real one than the gap without."], "caution": "Some of these results are doubtful; see the notes after them.", "structure": {"cell": {"a": 5.078, "c": 5.019}, "sites": [["Bi", "1a", 0, 0, 0], ["Al", "1d", "1/3", "2/3", 0.5], ["Te", "1f", "2/3", "1/3", 0.5], ["O", "6l", 0.0024, 0.3749, 0.2893]], "relaxed_in": "r²SCAN", "starting_structure": "a calculated one from the Open Quantum Materials Database"}, "values": {"refractive_index_at_long_wavelengths": 2.06, "electronic_permittivity": 4.22, "refractive_index_at_589_nm": 2.11, "refractive_index_at_589_nm_by_polarisation": {"across c": 2.11, "along c": 2.12}, "birefringence_at_long_wavelengths": 0.011, "birefringence_at_589_nm": 0.015, "abbe_number": 26, "onset_of_direct_absorption_at_1_per_μm_eV": 4.05, "onset_above_band_gap_eV": 0.17, "onset_of_direct_absorption_at_10_per_μm_eV": 4.53, "direct_absorption_at_589_nm_per_μm": 0, "efficiency_of_an_ideal_solar_cell_0.5_μm_thick_by_direct_absorption_percent": 0.0}, "ground_state": {"method": "r²SCAN", "program": "dft", "energy_above_hull_meV_per_atom": 0, "magnetic_order": "none"}, "notes_on_the_results": {"notes": ["Every transition is moved up by 0.75 eV, which makes the least direct gap 4.01 eV, as in HSE06. The band gap in HSE06 is 3.88 eV, and without phonons nothing is absorbed between the two.", "The transition across r²SCAN's least direct gap, at a point near k = (0.34, 0.33, 0.21), is weak: its Kane energy 2|p|²/m is 0.94 eV, as a mean over polarisations (1.4 across c and 0.00 along c). The first transition at that point whose mean Kane energy is 1 eV or more lies 1.40 eV higher.", "The polarisations' onsets lie close together: their spread, from where one reaches 1 per μm to where all do, is 0.05 eV.", "Up to 11 eV, the mean ε₂, smoothed, has peaks of 5.6 at 6.3 eV, 5.3 at 7.7 eV and 3.7 at 10.6 eV.", "Spin–orbit coupling, which is left out, narrows the least direct gap by 0.78 eV, and may move the onsets by as much. A solar cell's efficiency could be far from this one.", "The remaining notes are on the crystal's structure and ground state.", "Without spin–orbit coupling, a wide gap in r²SCAN of an oxide of Bi is typically within about 10% of the measured edge of absorption."]}, "run_times": {"this_property": ["HSE06 single point with band energies (9 atoms, 4×4×4 k-mesh, bands at 3 k-points): 16 s on 16 vCPUs (AMD EPYC).", "r²SCAN single point with independent-particle optics, 2 runs (9 atoms, 150 k-points): 10 s (1 k-point for the optics, 15 empty bands) and 96 s (26 empty bands) on 4 vCPUs (AMD EPYC).", "Together these used 11 vCPU-minutes."]}}